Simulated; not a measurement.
{"formula": "Y6As5Te", "space_group": "C2/m", "property": "optical response and colour of a metal", "method": {"name": "r²SCAN+rVV10", "program": "dft", "known_error": "In our tests on 21 metals, its reflectance near 633 nm missed the measured one by 4 percentage points in the median, but by 19 to 28 in copper, TiN and AuAl₂, and in an earlier test by 38 in VN."}, "notes": ["The spectrum is that of independent particles, without local fields or spin–orbit coupling. The free electrons' damping isn't calculated, but taken as 0.1 eV. The transitions between bands are smeared by 0.1 eV, and their lifetimes, which would smooth peaks and dips, are left out.", "A reflectance is a flat surface's at normal incidence, and the colour is that of its mirror reflection in daylight. They and ε are means over polarisations. The film is free-standing and has that mean ε, and the sunlight is AM1.5G. The sphere is far smaller than the wavelength, and a value for a range is a mean over photon energy.", "The lowest plasmon is taken as the first energy at which ε₁ rises through zero with an ε₂ under 2, or under 5 if that zero is sharp. The strongest peak of energy loss can lie far higher."], "values": {"unscreened_plasma_energy_of_free_electrons_eV": 3.27, "polarisation_of_plasmon_and_onset": "none, as they are those of the mean ε", "lowest_plasmon_eV": 0.97, "interband_onset_eV": null, "width_of_clear_window_above_plasmon_eV": 0.5, "reflectance_percent": {"450 nm": 36, "550 nm": 37, "633 nm": 34, "650 nm": 34}, "permittivity_at_633_nm": {"ε1": 11, "ε2": 7.1}, "interband_ε2": {"0.5 eV": 0.59, "0.75 eV": 0.16, "1 eV": 0.07, "1.25 eV": 0.05, "1.5 eV": 1.7, "2 eV": 7.2, "3 eV": 9.8, "5 eV": 9.3}, "colour_CIELAB": {"L*": 67, "a*": -2, "b*": 0, "C*": 2}, "sunlight_absorbed_by_an_opaque_piece_percent": 64, "daylight_through_a_10_nm_film_percent": 40, "width_of_hyperbolic_range_eV": 0.0, "absorption_of_a_small_sphere_in_water_um2_per_um3": {"400 to 700 nm": 10, "700 to 1350 nm": 3.1}, "mean_interband_ε2_from_800_to_2500_nm": 0.32}, "structure": {"cell": {"a": 7.182, "b": 12.426, "c": 7.174, "beta": 109.53}, "sites": [["Y", "4i", 0.2372, 0, 0.7574], ["Y", "8j", 0.2392, 0.1745, 0.2417], ["As", "2a", 0, 0, 0], ["As", "4g", 0, 0.3378, 0], ["As", "4h", 0, 0.1672, 0.5], ["Te", "2d", 0, 0.5, 0.5]], "relaxed_in": "r²SCAN+rVV10", "starting_structure": "a calculated one from the Alexandria database"}, "ground_state": {"method": "r²SCAN+rVV10", "program": "dft", "energy_above_hull_meV_per_atom": 0, "magnetic_order": "none"}, "notes_on_the_results": {"notes": ["With the transitions between bands, the lowest plasmon lies at 0.97 eV, where the mean ε₁ rises through zero and ε₂, with the free electrons' part, is 1.2.", "Up to 8 eV, the mean ε₂ of the transitions between bands has a local peak of 10 at 4.3 eV. It is already over 1 at 0.3 eV, the lowest energy that is looked at, so no onset is given. But it falls under 1 higher up. Counting only energies below 5 eV, it stays there longest from 0.44 eV, and that stretch ends at 1.47 eV. It stays under 1 from the plasmon up to 1.47 eV, which is a clear window of 0.50 eV.", "Between 0.5 and 5 eV, a small sphere of it in water absorbs with its most prominent peak at 0.87 eV, where its cross-section for each volume is 53 μm² per μm³ and ε is −3.3 + 1.7i for the polarisation that absorbs most. The sphere's plasmon needs ε₁ near −3.5 and a small ε₂."]}, "run_times": {"this_property": ["r²SCAN+rVV10 single point with independent-particle optics (12 atoms, 6×6×6 k-mesh, 195 bands, k·p interpolation between the k-points): 80 s on 16 vCPUs (AMD EPYC)."]}}